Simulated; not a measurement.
{"formula": "Pd2Pt3Cu", "space_group": "C2/c", "property": "electric field gradients and quadrupole couplings", "method": {"name": "r²SCAN", "program": "our DFT code", "known_error": "These runs use's own PAW data, which differ from the ground state's."}, "notes": ["The gradients are for atoms at rest. Vzz is the tensor's principal value of largest size. A coupling is the size of eQVzz/h, for the isotope's tabulated quadrupole moment Q (Stone, IAEA, INDC(NDS)-0833, 2021). A site's number counts its element's sites in the structure's order.", "Spin–orbit coupling is left out, which can move the gradients at and beside Pt. In our tests it moved some heavy elements' by next to nothing, and Bi's in Bi₂Se₃ by over half."], "caution": "Some of these results are doubtful; see the notes after them.", "structure": {"cell": {"a": 13.378, "b": 5.487, "c": 4.77, "beta": 90.22}, "sites": [["Pd", "8f", 0.1629, 0.1231, 0.0799], ["Pt", "4e", 0, 0.3668, 0.25], ["Pt", "8f", 0.1651, 0.3745, 0.5801], ["Cu", "4e", 0, 0.8737, 0.25]], "relaxed_in": "r²SCAN", "starting_structure": "a calculated one from the Alexandria database"}, "values": {"sites": {"Pd": {"Vzz_1e21_V_per_m2": 1.49, "asymmetry": 0.68, "isotope": "105Pd", "quadrupole_coupling_size_MHz": 23.8, "highest_NQR_line_MHz": 6.64}, "Pt1": {"Vzz_1e21_V_per_m2": -1.17, "asymmetry": 0.58, "Vzz_axis": "along b (towards a neighbouring Cu)"}, "Pt2": {"Vzz_1e21_V_per_m2": 2.27, "asymmetry": 0.86, "Vzz_axis": "at 46° to its shortest bond (to Pt)"}, "Cu": {"Vzz_1e21_V_per_m2": 0.52, "asymmetry": 0.89, "isotope": "63Cu", "quadrupole_coupling_size_MHz": 2.76, "highest_NQR_line_MHz": 1.55}}}, "ground_state": {"method": "r²SCAN", "program": "our DFT code", "energy_above_hull_meV_per_atom": 21, "magnetic_order": "none"}, "notes_on_the_results": {"notes": ["At Pt1, a coarser mesh of k-points changes the gradient by 12%.", "At Pt2, a coarser mesh of k-points changes the gradient by 16%.", "By Löwdin's projections in our DFT code, Pt1's d orbitals hold 9.02 electrons, and dxy + dx²−y² − (dxz + dyz)/2 − dz² is −0.12, with z along the axis of Vzz; Pt2's d orbitals hold 8.97 electrons, and dxy + dx²−y² − (dxz + dyz)/2 − dz² is +0.03, with z along the axis of Vzz. These counts move charge from anions to cations, so they compare only between sites with like neighbours, and to about 0.03 electron. A positive imbalance makes Vzz more positive, but uneven p orbitals, which aren't counted, often outweigh it.", "The gradient at Pd, Pt1 and Pt2 is what is left of large parts that cancel. In our repeats of gradients over 0.3 × 10²¹ V/m² that passed our other checks, our DFT code's and VASP's sizes differed by over a quarter at 3 of 36 sites of Pd.", "At Pd and Cu, a coarser mesh of k-points may change the gradient by up to a quarter, or by 0.04 × 10²¹ V/m² where it is small.", "We haven't compared a gradient at Pt1 and Pt2 with measurement, so the known error doesn't cover it.", "Where the asymmetry is near 1, Vzz's sign and axis say little.", "The remaining notes are on the crystal's structure and ground state.", "Another structure of this formula, one from OQMD in space group P-3m1, lies 8 meV per atom below the crystal."]}, "run_times": {"this_property": ["Our DFT code, r²SCAN single point with electric field gradients (12 atoms, 1,050 k-points): 78 s on 16 vCPUs (Intel Xeon).", "Our DFT code, r²SCAN single point with electric field gradients on a coarser k-mesh as a check (12 atoms, 540 k-points): 37 s on 4 vCPUs (Intel Xeon).", "Our DFT code, r²SCAN single point (12 atoms, 540 k-points): 31 s on 16 vCPUs (Intel Xeon).", "Together these used 32 vCPU-minutes."]}}